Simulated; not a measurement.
{"formula": "BaMg3In2", "space_group": "C2/m", "property": "optical response and colour of a metal", "method": {"name": "r²SCAN", "program": "dft", "known_error": "In our tests on 21 metals, its reflectance near 633 nm missed the measured one by 4 percentage points in the median, but by 19 to 28 in copper, TiN and AuAl₂, and in an earlier test by 38 in VN."}, "notes": ["The spectrum is that of independent particles, without local fields or spin–orbit coupling. The free electrons' damping isn't calculated, but taken as 0.1 eV. The transitions between bands are smeared by 0.1 eV, and their lifetimes, which would smooth peaks and dips, are left out.", "A reflectance is a flat surface's at normal incidence, and the colour is that of its mirror reflection in daylight. They and ε are means over polarisations. The film is free-standing and has that mean ε, and the sunlight is AM1.5G. The sphere is far smaller than the wavelength, and a value for a range is a mean over photon energy.", "The lowest plasmon is taken as the first energy at which ε₁ rises through zero with an ε₂ under 2, or under 5 if that zero is sharp. The strongest peak of energy loss can lie far higher. Over 8 eV ε₁ often grazes zero, so the plasmon can be many eV wide, and another zero could have counted. Its energy hasn't been tested against measurement."], "values": {"unscreened_plasma_energy_of_free_electrons_eV": 3.47, "least_unscreened_plasma_energy_over_polarisations_eV": 2.79, "polarisation_of_plasmon_and_onset": "in the direction in which the crystal conducts best", "lowest_plasmon_eV": 10.22, "interband_onset_eV": null, "reflectance_percent": {"450 nm": 63, "550 nm": 57, "633 nm": 59, "650 nm": 59}, "permittivity_at_633_nm": {"ε1": -4.4, "ε2": 21}, "interband_ε2": {"0.5 eV": 53, "0.75 eV": 31, "1 eV": 29, "1.25 eV": 24, "1.5 eV": 25, "2 eV": 21, "3 eV": 12, "5 eV": 2.6}, "plasmonic_quality_−ε1/ε2_at_633_nm": 0.21, "colour_CIELAB": {"L*": 81, "a*": 3, "b*": -4, "C*": 5}, "sunlight_absorbed_by_an_opaque_piece_percent": 39, "daylight_through_a_10_nm_film_percent": 22, "width_of_hyperbolic_range_eV": 0.0, "absorption_of_a_small_sphere_in_water_um2_per_um3": {"400 to 700 nm": 15, "700 to 1350 nm": 5.4}, "mean_interband_ε2_from_800_to_2500_nm": 30}, "structure": {"cell": {"a": 17.861, "b": 4.801, "c": 8.972, "beta": 114.78}, "sites": [["Ba", "4i", 0.1508, 0, 0.0718], ["Mg", "4i", 0.037, 0, 0.3679], ["Mg", "4i", 0.3162, 0, 0.5482], ["Mg", "4i", 0.4091, 0, 0.3303], ["In", "4i", 0.1888, 0, 0.6828], ["In", "4i", 0.4788, 0, 0.8292]], "relaxed_in": "r²SCAN", "starting_structure": "a calculated one from the Alexandria database"}, "ground_state": {"method": "r²SCAN", "program": "dft", "energy_above_hull_meV_per_atom": 16, "magnetic_order": "none"}, "notes_on_the_results": {"notes": ["The free electrons' plasma energy is 3.47 eV (4.1 along b, 3.4 at 10° from a and 2.8 nearly perpendicular to the ab plane). The plasmon is given for light polarised in the direction in which the crystal conducts best. That polarisation's ε₁ first rises through zero at 1.12 eV, but with an ε₂ of 18 that is too damped to count as a plasmon. The lowest zero that is sharp, or has little loss, is the plasmon at 10.22 eV.", "For light polarised in the direction in which the crystal conducts best, the ε₂ of the transitions between bands is already over 1 at 0.3 eV, the lowest energy that is looked at, so no onset is given. A clear window, in which it stays under 1 just above the plasmon, is looked for only where the plasmon lies under 5 eV.", "At 633 nm, by axis, ε is −8.3 + 20i at 24° from a, −5.1 + 20i along b and 0.22 + 23i at 49° from c. Depending on the polarisation, the reflectance runs from 56 to 62%, a contrast of 6 points.", "The absorption of a small sphere of it in water has no strong, clear peak between 0.5 and 5 eV, but rises to 200 μm² per μm³ by 5 eV. The sphere's plasmon needs ε₁ near −3.5 and a small ε₂.", "From 0.83 eV to 1.97 eV, ε₁ is negative for one polarisation and positive for another. But to count as hyperbolic it has to be larger in size than ε₂ in both, and no such range is 0.05 eV wide. Within that stretch it comes nearest at 1.48 eV, where ε is −7.0 + 25i along a and 7.6 + 22i perpendicular to the ab plane."]}, "run_times": {"this_property": ["r²SCAN single point with independent-particle optics (12 atoms, 200 k-points, 105 empty bands, k·p interpolation between the k-points): 23 min on 16 vCPUs (AMD EPYC)."]}}